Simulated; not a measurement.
{"formula": "Y3In", "space_group": "I4/mmm", "property": "relaxed structure and formation energy", "method": {"name": "r²SCAN", "program": "dft", "known_error": "On alloys and other crystals with few anions or none in our tests, it missed measured formation enthalpies by 0.05 eV per atom and volumes by 1.5% on average. Its competing phases and elements may have used any of our builds. Put on one zero, their energies agreed within 0.13 meV per atom in nine of ten, but about one magnetic run in fifty ended in another state."}, "notes": ["A learned potential took the relaxation's first steps, and DFT finished it. No distortion of lower symmetry was looked for, except any that an order of spins or orbitals brings, so the crystal may be unstable against one.", "The hull is built from a list of measured and predicted phases of these elements, in the same method. Most of those were relaxed by a learned potential and then loosely by DFT, which in a few left the potential's cell as it was.", "In our tests the cohesive energies of 22 transition metals missed by 0.4 eV per atom on average, and a compound carries its elements' errors in proportion.", "The states at the Fermi level are averaged over about 0.1 eV.", "A label such as Y1 counts that element's sites, in the structure's order.", "The formation energy is relative to hcp Y (ferromagnetic in r²SCAN, unlike the real metal; the moments lower that metal by about 40 meV per Y atom) and tetragonal In.", "r²SCAN can give a metal moments that are too large, or that the real one lacks, and can choose the wrong order."], "caution": "Some of these results are doubtful; see the notes after them.", "structure": {"cell": {"a": 4.828, "c": 19.896}, "sites": [["Y", "4c", 0, 0.5, 0], ["Y", "4d", 0, 0.5, 0.25], ["Y", "4e", 0, 0, 0.1216], ["In", "4e", 0, 0, 0.3756]], "relaxed_in": "r²SCAN", "before_relaxation": {"source": "a calculated one from the Alexandria database", "space_group": "I4/mmm", "cell": {"a": 4.803, "c": 19.957}, "sites": [["Y", "4c", 0, 0.5, 0], ["Y", "4d", 0, 0.5, 0.25], ["Y", "4e", 0, 0, 0.1228], ["In", "4e", 0, 0, 0.3759]]}}, "values": {"formation_energy_eV_per_atom": -0.309, "energy_above_hull_meV_per_atom": 62, "cohesive_energy_eV_per_atom": 4.0, "band_gap_eV": 0.0, "states_at_fermi_level_per_eV_per_atom": 0.7, "unenhanced_sommerfeld_coefficient_mJ_per_K2_per_mol_of_atoms": 1.66, "density_g_per_cm3": 5.46, "volume_Å3_per_atom": 28.98, "magnetic_order": "antiferromagnetic", "kind_of_order_is_decided_in_this_method": true, "net_moment_μB_per_formula_unit": 0.0, "dimensions_of_bonding": 3, "is_polar": false, "nearest_neighbours_Å": {"Y–In": 3.41, "Y–Y": 3.41}, "neighbours": {"Y1": "8 Y (4 at 3.41 and 4 at 3.42 Å) and 4 In at 3.46 Å [cuboctahedron]", "Y2": "8 Y (4 at 3.41 and 4 at 3.52 Å) and 4 In at 3.48 Å [cuboctahedron]", "Y3": "4 In at 3.41 Å and 8 Y (4 at 3.42 and 4 at 3.52 Å) [cuboctahedron]", "In": "12 Y (4 at 3.41, 4 at 3.46 and 4 at 3.48 Å) [cuboctahedron]"}, "lowest_mixture_of_other_formulas": [{"formula": "Y2In", "space_group": "P6_3/mmc", "share_of_atoms": 0.75, "formation_energy_eV_per_atom": -0.495, "structure_is_from": "the Materials Project"}, {"formula": "Y", "share_of_atoms": 0.25}], "energy_above_that_mixture_meV_per_atom": 62}, "notes_on_the_results": {"notes": ["Another structure of this formula, one from the Materials Project in space group P6_3/mmc, lies 42 meV per atom below the crystal. That structure has a formation energy of −0.351 eV per atom and 29.2 Å³ per atom, and is listed with 8 atoms in its primitive cell. On its own mesh of k-points, that structure's gap is zero in r²SCAN.", "In its magnetic order, a distortion shifts atoms by up to 0.01 Å, which is averaged out in the structure that is given."]}, "run_times": {"relaxation_and_ground_state": ["The learned potential PET-MAD, first guess at the structure, which DFT may not use (8 atoms): 9 s on 4 vCPUs (Intel Xeon).", "r²SCAN single point, 20 runs (8 atoms): from 6 s (243 k-points, light settings) to 1.7 min (243 k-points, spin-polarised, light settings) on 4 vCPUs, summing to 13 min.", "r²SCAN single point, 7 runs (spin-polarised): from 13 s (8 atoms, 512 k-points) to 93 s (16 atoms, 100 k-points, light settings) on 16 vCPUs (Intel Xeon), summing to 6.2 min.", "r²SCAN relaxation, 3 runs (8 atoms, 243 k-points, spin-polarised): from 13 s (4 steps) to 33 s (5 steps) on 16 vCPUs, summing to 77 s.", "r²SCAN single point with band energies (8 atoms, 400 k-points, bands at 127 k-points, spin-polarised): 46 s on 16 vCPUs (Intel Xeon).", "Together these used 3.1 vCPU-hours."]}}